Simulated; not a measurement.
{"formula": "LaIrBN", "space_group": "P4/nmm", "property": "Mössbauer parameters", "of": {"nucleus": "193Ir"}, "method": {"name": "r²SCAN", "program": "dft", "known_error": "These runs use's own PAW data, which differ from the ground state's."}, "notes": ["Spin–orbit coupling is left out, which can move the gradients at and beside Ir. In our tests it moved some heavy elements' by next to nothing, and Bi's in Bi₂Se₃ by over half."], "structure": {"origin_choice": 2, "cell": {"a": 3.878, "c": 7.573}, "sites": [["La", "2c", 0.25, 0.25, 0.3292], ["Ir", "2a", 0.75, 0.25, 0], ["B", "2c", 0.25, 0.25, 0.8561], ["N", "2c", 0.25, 0.25, 0.6591]], "relaxed_in": "r²SCAN", "starting_structure": "a calculated one from the Open Quantum Materials Database"}, "values": {"sites": {"Ir": {"isomer_shift_mm_per_s": 0.7, "quadrupole_splitting_mm_per_s": 8.48, "Vzz_1e21_V_per_m2": 55.0, "asymmetry": 0, "Vzz_axis": "along c"}}}, "ground_state": {"method": "r²SCAN", "program": "dft", "energy_above_hull_meV_per_atom": 0, "magnetic_order": "none"}, "notes_on_the_results": {"notes": ["The parameters are for atoms at rest. Velocities are for the γ ray of 73 keV. The splitting has the sign of eQVzz, for the ground level's tabulated quadrupole moment Q of +751 mb (Stone, IAEA, INDC(NDS)-0833, 2021).", "By Löwdin's projections in the DFT code, Ir's d orbitals hold 7.92 electrons, and dxy + dx²−y² − (dxz + dyz)/2 − dz² is −0.24, with z along the axis of Vzz. These counts move charge from anions to cations, so they compare only between sites with like neighbours, and to about 0.03 electron. A positive imbalance makes Vzz more positive, but uneven p orbitals, which aren't counted, often outweigh it.", "The isomer shift is against Ir metal, from the density at the nucleus by a straight line that is fitted to the measured shifts of 7 sites. So few sites make the known error itself unsure, and five of them are complex ions, which we calculated in salts of our own choice."]}, "run_times": {"this_property": ["r²SCAN single point with electric field gradients (8 atoms, 3,388 k-points): 22 s on 4 vCPUs (Intel Xeon).", "r²SCAN single point with electric field gradients on a coarser k-mesh as a check (8 atoms, 1,536 k-points): 31 s on 4 vCPUs (Intel Xeon).", "r²SCAN single point (8 atoms, 810 k-points): 14 s on 4 vCPUs (AMD EPYC).", "Together these used 4.5 vCPU-minutes."]}}